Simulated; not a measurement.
{"formula": "La2RhGa5", "space_group": "Cmcm", "property": "plasma frequency and Fermi velocity", "method": {"name": "r²SCAN", "program": "The DFT code and BoltzTraP2 26.3.1", "known_error": "In our tests on 28 metals, its plasma frequencies missed the measured ones by 13% in the median and were mostly too high, most of all in the magnets Fe and FeSn, at 1.7 and 2.6 times the measured."}, "notes": ["BoltzTraP2 interpolated the bands from 1938 irreducible k-points. The sums over the Fermi surface are at 300 K, without spin–orbit coupling. The plasma frequency is Drude's, unscreened. All electrons are taken to have one mean free path λ, which isn't calculated. Correlations that make electrons heavier are left out."], "values": {"plasma_frequency_eV": 2.76, "rms_fermi_velocity_1e5_m_per_s": 4.37, "resistivity_times_mean_free_path_1e-16_ohm_m2": 30.1, "lowest_plasma_frequency_eV": 2.11, "highest_plasma_frequency_eV": 3.46, "resistivity_times_mean_free_path_along_best_axis_1e-16_ohm_m2": 19.5, "resistivity_times_mean_free_path_along_worst_axis_1e-16_ohm_m2": 49.1}, "structure": {"cell": {"a": 4.337, "b": 17.004, "c": 9.085}, "sites": [["La", "4a", 0, 0, 0], ["La", "4c", 0, 0.198, 0.25], ["Rh", "4c", 0, 0.5602, 0.25], ["Ga", "4c", 0, 0.4155, 0.25], ["Ga", "8f", 0, 0.1863, 0.6097], ["Ga", "8f", 0, 0.3559, 0.5219]], "relaxed_in": "r²SCAN", "starting_structure": "a calculated one from the Alexandria database"}, "ground_state": {"method": "r²SCAN", "program": "dft", "energy_above_hull_meV_per_atom": 120, "magnetic_order": "none"}, "notes_on_the_results": {"notes": ["The plasma frequency is 3.46 eV along a, 2.52 along c and 2.11 along b, with a root mean square of 2.76. On their own k-mesh, these sums have 0.32 states per eV and atom at the Fermi level.", "The resistivity times λ is 19.5 × 10⁻¹⁶ Ω m² along a, 35.8 along c and 49.1 along b, with a harmonic mean of 30.1."]}, "run_times": {"this_property": ["r²SCAN single point with band energies, 10 runs (16 atoms, 160 k-points): from 21 s (bands at 64 k-points) to 1.9 min (bands at 969 k-points) on 16 vCPUs (Intel Xeon), summing to 10 min.", "BoltzTraP2, band interpolation and Boltzmann transport, 5 runs (16 atoms, 8 bands): from 3 s (64 irreducible k-points) to 17 s (1,938 irreducible k-points) on 4 vCPUs (AMD EPYC), summing to 30 s.", "Together these used 2.7 vCPU-hours."]}}